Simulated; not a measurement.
{"formula": "WMoS4", "space_group": "Cmm2", "property": "point defect", "of": {"defect": "N on S's site", "site": ["S", "4e", 0, 0.3769, 0.833]}, "method": {"name": "r²SCAN+rVV10 supercell at one k-point, searched from several starting structures in PBEsol, corrected for its size, and set against HSE06's band edges", "program": "VASP 6.6.1, with our DFT code for the band edges and the permittivity, and pydefect 0.10.1 for the correction", "known_error": "Twenty-four acceptors' levels were 0.26 eV from measured ones on average, and mostly too deep; formation energies were 0.5 eV off for Schottky and Frenkel pairs, nearly all in halides, and a like calculation of neutral oxygen vacancies was 0.8 eV off."}, "notes": ["Charges from +1 to −1 were calculated, in a supercell of 48 atoms whose images lie 9.6 Å apart. There, at one mean-value k-point, away from Γ, VASP relaxed seven defect structures with PBEsol, and then, with r²SCAN+rVV10, the best at each charge that the defect held. A relaxation stops, often at its first step in the second functional, once it is predicted to gain under 4 meV more in the first or 8 meV in the second, and that gain is counted. One that runs out of steps may have up to 50 meV left. The size correction (after Kumagai and Oba) uses a static permittivity of 5.3 to 14.0 by axis. Of two sites it is on the one that is lowest at a charge of −1, by 0.01 eV in PBEsol. Its other charges were started only there, and on another site its levels may differ.", "N₂ is taken as no richer than at 1000 K and 1 bar, and all else is at 0 K.", "Only the nearest neighbours are listed, so longer bonds may be left out."], "caution": "The crystal's structure or ground state is in some doubt; see the notes after the results.", "structure": {"cell": {"a": 3.179, "b": 12.644, "c": 5.488}, "sites": [["W", "2a", 0, 0, 0], ["Mo", "2b", 0, 0.5, 0.4978], ["S", "4e", 0, 0.1233, 0.3318], ["S", "4e", 0, 0.3769, 0.833]], "relaxed_in": "r²SCAN+rVV10", "starting_structure": "a calculated one from the Open Quantum Materials Database"}, "values": {"host_band_gap_eV": 1.53, "stable_charges": [0, -1], "transition_levels": [{"charges": "0/-1", "above_valence_band_eV": 0.1, "below_conduction_band_eV": 1.43, "kind": "shallow acceptor"}], "formation_energy_with_fermi_level_at_valence_band_top_eV": {"0": 1.65, "-1": 1.75}, "formation_energy_with_fermi_level_in_mid_gap_eV": 0.98, "growth_for_these_energies": {"favours_the_defect": "most", "chemical_potentials_from_elements_at_0_K_eV": {"N": -1.03, "S": -1.36}, "in_equilibrium_with": ["N₂ gas at 1000 K and 1 bar", "solid MoS₂ from the Materials Project", "solid WN from OQMD"]}}, "ground_state": {"method": "r²SCAN+rVV10", "program": "our DFT code", "energy_above_hull_meV_per_atom": 3, "magnetic_order": "none"}, "notes_on_the_results": {"notes": ["Aligned by the mean electrostatic potential, HSE06's valence-band top lies 0.26 eV below r²SCAN+rVV10's, and its conduction-band bottom 0.19 eV above r²SCAN+rVV10's, whose gap is 1.08 eV with the supercell's settings. These values leave out spin–orbit coupling, which narrows the ground state's gap by 0.05 eV. Unless it is said below, a deep level stays put while those edges move, so its depth changes by that edge's shift.", "The level (0/−1) is shallow: no deeper state of its hole was found by a search that began in PBEsol, and a hydrogen-like model with a calculated band mass of 0.77 free-electron masses binds it by roughly 0.1 eV.", "At a charge of −1, it has 2 W at 2.02 Å and 1 Mo at 2.04 Å, where S had 2 W at 2.41 Å and 1 Mo at 2.41 Å, and lies 0.6 Å off the site.", "These energies put the crystal 3 meV per atom above its competing phases of other formulas, which is within the functional's error, so it is taken as level with them, which narrows the chemical potentials' range or fixes them.", "The remaining notes are on the crystal's structure and ground state.", "At its size, the gap in r²SCAN+rVV10 is typically 20 to 40% too narrow, by our tests, and can be under half the real one."]}, "run_times": {"this_property": ["Our DFT code, r²SCAN single point, 2 runs (6 atoms): 5 s (120 k-points) and 9 s (360 k-points) on 4 vCPUs (AMD EPYC).", "Our DFT code, r²SCAN single point with band energies, 4 runs (6 atoms): from 6 s (120 k-points, bands at 35 k-points) to 8 s (162 k-points, bands at 4 k-points) on 4 vCPUs (AMD EPYC), summing to 30 s.", "Our DFT code, HSE06 single point with band energies (6 atoms, 162 k-points, bands at 3 k-points): 60 s on 16 vCPUs (AMD EPYC).", "Our DFT code, r²SCAN DFPT Γ-point phonons, permittivity and Born charges with their ground state (6 atoms, 160 k-points, further k-points of its own for the field's response): 25 s on 16 vCPUs (AMD EPYC).", "pydefect, finite-size charge corrections, 6 runs: 2 to 3 s each on 4 vCPUs (AMD EPYC), summing to 16 s.", "Its runs, timed or not, include those on the perfect crystal, and any on an element, but not those behind its hull of competing phases."]}}